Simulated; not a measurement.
{"formula": "Sc2VFe5B2", "space_group": "P4/mbm", "property": "plasma frequency and Fermi velocity", "method": {"name": "r²SCAN", "program": "The DFT code and BoltzTraP2 26.3.1", "known_error": "In our tests on 28 metals, its plasma frequencies missed the measured ones by 13% in the median and were mostly too high, most of all in the magnets Fe and FeSn, at 1.7 and 2.6 times the measured."}, "notes": ["BoltzTraP2 interpolated the bands from 1769 irreducible k-points. The sums over the Fermi surface are at 300 K, without spin–orbit coupling. The plasma frequency is Drude's, unscreened. All electrons are taken to have one mean free path λ, which isn't calculated. Correlations that make electrons heavier are left out.", "These are the figures of the magnetic order that is given, and can change much with that order.", "The remaining notes are on the crystal's structure and ground state.", "r²SCAN puts the magnetic metals Cr, Fe and Co too low in energy beside many of their compounds, so one that has been made can seem unstable, most of all where that element is among its competing phases.", "r²SCAN can give a metal moments that are too large, or that the real one lacks, and can choose the wrong order."], "caution": "Some of these results are doubtful; see the notes after them.", "structure": {"cell": {"a": 8.876, "c": 3.018}, "sites": [["Sc", "4g", 0.1697, 0.6697, 0], ["V", "2a", 0, 0, 0], ["Fe", "2c", 0, 0.5, 0.5], ["Fe", "8j", 0.0674, 0.2156, 0.5], ["B", "4g", 0.3802, 0.8802, 0]], "relaxed_in": "r²SCAN", "starting_structure": "a calculated one from the Alexandria database"}, "values": {"plasma_frequency_eV": 2.24, "rms_fermi_velocity_1e5_m_per_s": 2.05, "resistivity_times_mean_free_path_1e-16_ohm_m2": 22.3, "lowest_plasma_frequency_eV": 1.04, "highest_plasma_frequency_eV": 3.6, "resistivity_times_mean_free_path_along_best_axis_1e-16_ohm_m2": 9.18, "resistivity_times_mean_free_path_along_worst_axis_1e-16_ohm_m2": 78.4}, "ground_state": {"method": "r²SCAN", "program": "dft", "energy_above_hull_meV_per_atom": 208, "magnetic_order": "antiferromagnetic", "kind_of_order_is_decided_in_this_method": false}, "notes_on_the_results": {"notes": ["The plasma frequency is 1.04 eV in the ab plane and 3.60 along c, with a root mean square of 2.24. On their own k-mesh, these sums have 0.55 states per eV and atom at the Fermi level.", "The resistivity times λ is 78.4 × 10⁻¹⁶ Ω m² in the ab plane and 9.18 along c, with a harmonic mean of 22.3.", "Its free electrons move almost only along one direction. Such a metal often opens a gap by a Peierls distortion, which needs a larger cell or less symmetry than the relaxation allows.", "The remaining notes are on the crystal's structure and ground state.", "The magnetic order is undecided, since the lowest states are too close to rank with confidence.", "In its magnetic order, a distortion strains the crystal by up to 0.4% and shifts atoms by up to 0.02 Å, which is averaged out in the structure that is given."]}, "run_times": {"this_property": ["r²SCAN single point with band energies, 12 runs (20 atoms, 352 k-points, spin-polarised): from 50 s (bands at 100 k-points) to 6.0 min (bands at 320 k-points) on 16 vCPUs (Intel Xeon), summing to 24 min.", "BoltzTraP2, band interpolation and Boltzmann transport, 4 runs (20 atoms, 28 bands): from 3 s (100 irreducible k-points) to 17 s (1,769 irreducible k-points) on 4 vCPUs (AMD EPYC), summing to 30 s.", "Together these used 6.5 vCPU-hours."]}}